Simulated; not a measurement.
{"formula": "UO3", "space_group": "P2_12_12_1", "property": "Bader charges", "method": {"name": "r²SCAN, with Bader's analysis of the density", "program": "our DFT code", "known_error": "In our tests on over 100 crystals, our DFT code's and VASP's mean charges of an element differed by 0.01 e in the median, and by about 0.3 e at most, in perchlorates, where our DFT code's match a calculation with all the electrons."}, "notes": ["Sites are numbered by element in the order of the structure's list, and are given only where an element's atoms differ by 0.05 e or more.", "A Bader charge is not an oxidation state: in a salt it's usually smaller, and in an alloy it also counts how the atoms share the space.", "Our own script averages the atoms' charges, and gives any maximum of the density on a bond between two like atoms of a non-metal or metalloid to those atoms.", "The values leave out spin–orbit coupling.", "The remaining notes are on the crystal's structure and ground state.", "The measured crystal that matches it was made under high pressure, and may be only metastable at normal pressure.", "A real form can lie above another if it is made at high pressure or temperature. DFT can also misrank two forms, as r²SCAN puts rutile above anatase, and hcp Co above bcc.", "Where empty 5f levels set the gap, that in r²SCAN can be far narrower than a hybrid functional's, and we haven't tested it against measurement.", "With spin–orbit coupling a gap in r²SCAN is usually too narrow, so it needn't be nearer the real one than the gap without."], "caution": "The crystal's structure or ground state is in some doubt; see the notes after the results.", "structure": {"cell": {"a": 5.242, "b": 5.485, "c": 7.507}, "sites": [["U", "4a", 0.2168, 0.1205, 0.1836], ["O", "4a", 0.0391, 0.8608, 0.0909], ["O", "4a", 0.0773, 0.6167, 0.7477], ["O", "4a", 0.0857, 0.8688, 0.426]], "relaxed_in": "r²SCAN", "starting_structure": "a measured one from the Crystallography Open Database"}, "values": {"mean_charges_e": {"U": 3.06, "O": -1.02}, "charges_of_unlike_sites_e": {"O1": -0.94, "O2": -0.99, "O3": -1.13}, "mean_basin_volumes_Å3": {"U": 14.3, "O": 13.2}}, "ground_state": {"method": "r²SCAN", "program": "our DFT code", "energy_above_hull_meV_per_atom": 22, "magnetic_order": "none"}, "notes_on_the_results": {"notes": ["The remaining notes are on the crystal's structure and ground state.", "The crystal lies 22 meV per atom above another structure of this formula, one from our own calculations in space group I4/mmm."]}, "run_times": {"this_property": ["Our DFT code, r²SCAN single point with Bader charges (16 atoms, 200 k-points): 68 s on 4 vCPUs (AMD EPYC)."]}}